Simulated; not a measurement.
{"series": "Wet etching of Ga(OH)₂(H₂O)–PH₂, with 6 further water molecules", "what_changes": "the etchant", "about": "These values are gathered from the members' own records, and the series may have further members that aren't given here. A pair of members is compared in the methods that have both. The methods disagree on it if two put it in opposite orders, each by more than any stated margin, and it's otherwise too close to tell if one is within that margin. Signs are counted likewise. A percentage is null where the mean size is within the margin. Agreement between methods doesn't show that they're right.", "quantities": [{"quantity": "the free-energy barrier at 25 °C, in kJ/mol, as the largest rise from the separate reactants, their complex or an intermediate", "methods_and_checks": ["Each cluster is a free molecule, whose name gives the bond that breaks after a dash, or as atoms 1 and 2 of its SMILES, and one step's rate isn't a film's etch rate. The functionals' values are def2-TZVPD single points by PySCF 2.15.1, in SMD water unless another continuum is named, on B3LYP-D4's structures, which a learned potential proposed, and with B3LYP-D4's vibrations. Any CCSD(T) is Psi4 1.11's DLPNO, with MP2's correction to the basis limit and ωB97M-V's solvation. The separate reactants are the cluster alone, and the etchant with its waters, each at 1 mol/L but for water, which is pure. Every method's barrier is along the path whose top is the lowest found by ωB97M-V, though it may start from a minimum beside that path, and every method's highest free energy is on that same path, which needn't be the lowest by the other methods. These calculations missed their check against measurements. ωB97M-V's barriers are 13 kJ/mol (17%) off on average for molecules in water, and order 49 of 53 clearly different pairs rightly, but its differences are about as far off as the measured ones are large. Against films' etch rates it's 27 kJ/mol (30%) off for Si, Ge and their compounds, and 44 (54%) too low for metals' oxides. It orders only 24 of 35 clear pairs of films rightly, and wrongly makes nitride faster than silica in dilute HF, and Ge slower than Si in H₂O₂.", "A metal starts with at most four neighbours here, fewer than it has in many solids, and so may react far more easily than its film. Its levels include its uptake of water, which is taken to be fast, so they aren't like for like with a nonmetal's. It can take up only the case's own few waters, which it shares with any second metal, so it may still have too few.", {"for": ["OH⁻", "H₃O⁺ (hydrolysis)"], "about": "Water's own path also runs in such a bath, so a barrier above water's doesn't mean that this etchant slows the step."}, {"for": ["H₂O₂, as an oxidant"], "about": "In our oxidations by peroxides, ωB97M-V is on average 14 kJ/mol (about 12% of the barrier) above CCSD(T) at 100 highest saddles whose O–O is over 1.7 Å, by up to 49, but on average level with it at 292 shorter ones. So a barrier with a long O–O is probably too high, and its choice between two mechanisms with unlike O–O lengths is unreliable."}, {"for": ["H₂O₂, as an oxidant"], "about": "The products' complex is the lowest oxidised form that was found, which may lie further steps beyond the last saddle."}], "members": [{"member": "water", "note": "Hydrolysis.", "ωB97M-V": 67.7, "PBE0-D3(BJ)": 55.0, "r²SCAN-D4": 51.4, "LC-ωPBE-D3(BJ)": 51.2, "ωB97M-V in C-PCM": 69.8}, {"member": "OH⁻", "note": "Hydrolysis.", "ωB97M-V": 83.7, "PBE0-D3(BJ)": 84.6, "r²SCAN-D4": 82.8, "LC-ωPBE-D3(BJ)": 84.7, "ωB97M-V in C-PCM": 85.1}, {"member": "H₃O⁺ (hydrolysis)", "note": "Hydrolysis.", "ωB97M-V": 71.8, "PBE0-D3(BJ)": 59.8, "r²SCAN-D4": 52.8, "LC-ωPBE-D3(BJ)": 58.0, "ωB97M-V in C-PCM": 74.1}, {"member": "HF", "note": "Binding first.", "ωB97M-V": 71.9, "PBE0-D3(BJ)": 62.0, "r²SCAN-D4": 57.9, "LC-ωPBE-D3(BJ)": 56.6, "ωB97M-V in C-PCM": 77.3}, {"member": "H₃PO₄", "note": "Binding first.", "ωB97M-V": 69.0, "PBE0-D3(BJ)": 55.8, "r²SCAN-D4": 52.6, "LC-ωPBE-D3(BJ)": 51.9, "ωB97M-V in C-PCM": 74.1}, {"member": "H₂O₂, as an oxidant", "note": "Oxidation in several steps.", "ωB97M-V": 99.3, "PBE0-D3(BJ)": 84.0, "r²SCAN-D4": 58.0, "LC-ωPBE-D3(BJ)": 116.0, "ωB97M-V in C-PCM": 94.9}], "agreement": {"margin": 4.0, "all methods": {"on_each_member's_sign": {"agree": 6, "disagree": 0}, "on_each_pair's_order": {"agree": 8, "disagree": 1, "too_close_to_tell": 6}}, "PBE0-D3(BJ) against ωB97M-V": {"on_each_member's_sign": {"agree": 6, "disagree": 0}, "on_each_pair's_order": {"agree": 10, "disagree": 0, "too_close_to_tell": 5}, "mean_difference": -10.4, "mean_absolute_difference_as_percent_of_the_mean_size": 13.8, "mean_absolute_difference_in_changes_between_members_as_percent_of_their_mean_size": 45.3}, "r²SCAN-D4 against ωB97M-V": {"on_each_member's_sign": {"agree": 6, "disagree": 0}, "on_each_pair's_order": {"agree": 8, "disagree": 1, "too_close_to_tell": 6}, "mean_difference": -18.0, "mean_absolute_difference_as_percent_of_the_mean_size": 23.3, "mean_absolute_difference_in_changes_between_members_as_percent_of_their_mean_size": 107.4}, "LC-ωPBE-D3(BJ) against ωB97M-V": {"on_each_member's_sign": {"agree": 6, "disagree": 0}, "on_each_pair's_order": {"agree": 11, "disagree": 0, "too_close_to_tell": 4}, "mean_difference": -7.5, "mean_absolute_difference_as_percent_of_the_mean_size": 17.4, "mean_absolute_difference_in_changes_between_members_as_percent_of_their_mean_size": 110.3}, "ωB97M-V in C-PCM against ωB97M-V": {"on_each_member's_sign": {"agree": 6, "disagree": 0}, "on_each_pair's_order": {"agree": 11, "disagree": 0, "too_close_to_tell": 4}, "mean_difference": 1.98, "mean_absolute_difference_as_percent_of_the_mean_size": 4.5, "mean_absolute_difference_in_changes_between_members_as_percent_of_their_mean_size": 29.8}}}, {"quantity": "the path's highest free energy above the separate reactants at 25 °C, in kJ/mol", "methods_and_checks": ["Each cluster is a free molecule, whose name gives the bond that breaks after a dash, or as atoms 1 and 2 of its SMILES, and one step's rate isn't a film's etch rate. The functionals' values are def2-TZVPD single points by PySCF 2.15.1, in SMD water unless another continuum is named, on B3LYP-D4's structures, which a learned potential proposed, and with B3LYP-D4's vibrations. Any CCSD(T) is Psi4 1.11's DLPNO, with MP2's correction to the basis limit and ωB97M-V's solvation. The separate reactants are the cluster alone, and the etchant with its waters, each at 1 mol/L but for water, which is pure. Every method's barrier is along the path whose top is the lowest found by ωB97M-V, though it may start from a minimum beside that path, and every method's highest free energy is on that same path, which needn't be the lowest by the other methods. These calculations missed their check against measurements. ωB97M-V's barriers are 13 kJ/mol (17%) off on average for molecules in water, and order 49 of 53 clearly different pairs rightly, but its differences are about as far off as the measured ones are large. Against films' etch rates it's 27 kJ/mol (30%) off for Si, Ge and their compounds, and 44 (54%) too low for metals' oxides. It orders only 24 of 35 clear pairs of films rightly, and wrongly makes nitride faster than silica in dilute HF, and Ge slower than Si in H₂O₂.", "A metal starts with at most four neighbours here, fewer than it has in many solids, and so may react far more easily than its film. Its levels include its uptake of water, which is taken to be fast, so they aren't like for like with a nonmetal's. It can take up only the case's own few waters, which it shares with any second metal, so it may still have too few.", {"for": ["OH⁻", "H₃O⁺ (hydrolysis)"], "about": "Water's own path also runs in such a bath, so a barrier above water's doesn't mean that this etchant slows the step."}, {"for": ["H₂O₂, as an oxidant"], "about": "In our oxidations by peroxides, ωB97M-V is on average 14 kJ/mol (about 12% of the barrier) above CCSD(T) at 100 highest saddles whose O–O is over 1.7 Å, by up to 49, but on average level with it at 292 shorter ones. So a barrier with a long O–O is probably too high, and its choice between two mechanisms with unlike O–O lengths is unreliable."}, {"for": ["H₂O₂, as an oxidant"], "about": "The products' complex is the lowest oxidised form that was found, which may lie further steps beyond the last saddle."}], "members": [{"member": "water", "ωB97M-V": 58.5, "PBE0-D3(BJ)": 33.7, "r²SCAN-D4": 28.2, "LC-ωPBE-D3(BJ)": 41.3, "ωB97M-V in C-PCM": 47.6}, {"member": "OH⁻", "ωB97M-V": 33.6, "PBE0-D3(BJ)": 27.6, "r²SCAN-D4": 23.9, "LC-ωPBE-D3(BJ)": 40.1, "ωB97M-V in C-PCM": 11.3}, {"member": "H₃O⁺ (hydrolysis)", "ωB97M-V": 45.1, "PBE0-D3(BJ)": 23.3, "r²SCAN-D4": 17.8, "LC-ωPBE-D3(BJ)": 33.0, "ωB97M-V in C-PCM": 34.7}, {"member": "HF", "ωB97M-V": 41.0, "PBE0-D3(BJ)": 27.5, "r²SCAN-D4": 20.2, "LC-ωPBE-D3(BJ)": 31.3, "ωB97M-V in C-PCM": 37.6}, {"member": "H₃PO₄", "ωB97M-V": 30.9, "PBE0-D3(BJ)": 19.7, "r²SCAN-D4": 9.4, "LC-ωPBE-D3(BJ)": 18.7, "ωB97M-V in C-PCM": 32.0}, {"member": "H₂O₂, as an oxidant", "ωB97M-V": 93.0, "PBE0-D3(BJ)": 69.5, "r²SCAN-D4": 37.9, "LC-ωPBE-D3(BJ)": 109.2, "ωB97M-V in C-PCM": 79.2}], "agreement": {"margin": 4.0, "all methods": {"on_each_member's_sign": {"agree": 6, "disagree": 0}, "on_each_pair's_order": {"agree": 9, "disagree": 4, "too_close_to_tell": 2}}, "PBE0-D3(BJ) against ωB97M-V": {"on_each_member's_sign": {"agree": 6, "disagree": 0}, "on_each_pair's_order": {"agree": 10, "disagree": 2, "too_close_to_tell": 3}, "mean_difference": -16.8, "mean_absolute_difference_as_percent_of_the_mean_size": 33.4, "mean_absolute_difference_in_changes_between_members_as_percent_of_their_mean_size": 35.8}, "r²SCAN-D4 against ωB97M-V": {"on_each_member's_sign": {"agree": 6, "disagree": 0}, "on_each_pair's_order": {"agree": 11, "disagree": 1, "too_close_to_tell": 3}, "mean_difference": -27.5, "mean_absolute_difference_as_percent_of_the_mean_size": 54.5, "mean_absolute_difference_in_changes_between_members_as_percent_of_their_mean_size": 67.1}, "LC-ωPBE-D3(BJ) against ωB97M-V": {"on_each_member's_sign": {"agree": 6, "disagree": 0}, "on_each_pair's_order": {"agree": 10, "disagree": 2, "too_close_to_tell": 3}, "mean_difference": -4.75, "mean_absolute_difference_as_percent_of_the_mean_size": 24.5, "mean_absolute_difference_in_changes_between_members_as_percent_of_their_mean_size": 57.9}, "ωB97M-V in C-PCM against ωB97M-V": {"on_each_member's_sign": {"agree": 6, "disagree": 0}, "on_each_pair's_order": {"agree": 12, "disagree": 0, "too_close_to_tell": 3}, "mean_difference": -9.95, "mean_absolute_difference_as_percent_of_the_mean_size": 20.5, "mean_absolute_difference_in_changes_between_members_as_percent_of_their_mean_size": 38.2}}}, {"quantity": "the free energy of the whole reaction with the neutral reagent, between separate molecules with no explicit water at 25 °C, in kJ/mol", "methods_and_checks": ["Each cluster is a free molecule, whose name gives the bond that breaks after a dash, or as atoms 1 and 2 of its SMILES, and one step's rate isn't a film's etch rate. The functionals' values are def2-TZVPD single points by PySCF 2.15.1, in SMD water unless another continuum is named, on B3LYP-D4's structures, which a learned potential proposed, and with B3LYP-D4's vibrations. Any CCSD(T) is Psi4 1.11's DLPNO, with MP2's correction to the basis limit and ωB97M-V's solvation. The separate reactants are the cluster alone, and the etchant with its waters, each at 1 mol/L but for water, which is pure.", "Against eight measured equilibria, ωB97M-V's net reactions are 28 kJ/mol (109%) too favourable for the four in which HF replaces a borate's OH, and 6 (47%) off on average for the rest.", {"for": ["HF"], "about": "Against the NBS tables (Wagman et al., J. Phys. Chem. Ref. Data 11, Suppl. 2, 1982), ωB97M-V in SMD hydrates a lone HF 14 kJ/mol (43%) too weakly, and a water 4 kJ/mol (16%) too strongly, which by itself makes the side with HF too high."}], "members": [{"member": "water", "ωB97M-V": -19.5, "PBE0-D3(BJ)": -9.1, "r²SCAN-D4": -17.5, "LC-ωPBE-D3(BJ)": -17.4, "CCSD(T)": -17.9, "ωB97M-V in C-PCM": -21.0}, {"member": "HF", "ωB97M-V": -60.4, "PBE0-D3(BJ)": -49.2, "r²SCAN-D4": -60.1, "LC-ωPBE-D3(BJ)": -59.2, "CCSD(T)": -55.8, "ωB97M-V in C-PCM": -59.9}, {"member": "H₃PO₄", "ωB97M-V": -54.9, "PBE0-D3(BJ)": -47.9, "r²SCAN-D4": -54.7, "LC-ωPBE-D3(BJ)": -55.5, "CCSD(T)": -52.4, "ωB97M-V in C-PCM": -61.3}, {"member": "H₂O₂, as an oxidant", "ωB97M-V": -337.3, "PBE0-D3(BJ)": -322.6, "r²SCAN-D4": -328.5, "LC-ωPBE-D3(BJ)": -336.5, "CCSD(T)": -344.1, "ωB97M-V in C-PCM": -336.1}], "agreement": {"margin": 4.0, "all methods": {"on_each_member's_sign": {"agree": 4, "disagree": 0}, "on_each_pair's_order": {"agree": 5, "disagree": 0, "too_close_to_tell": 1}}, "PBE0-D3(BJ) against ωB97M-V": {"on_each_member's_sign": {"agree": 4, "disagree": 0}, "on_each_pair's_order": {"agree": 5, "disagree": 0, "too_close_to_tell": 1}, "mean_difference": 10.8, "mean_absolute_difference_as_percent_of_the_mean_size": 9.2, "mean_absolute_difference_in_changes_between_members_as_percent_of_their_mean_size": 2.5}, "r²SCAN-D4 against ωB97M-V": {"on_each_member's_sign": {"agree": 4, "disagree": 0}, "on_each_pair's_order": {"agree": 6, "disagree": 0}, "mean_difference": 2.83, "mean_absolute_difference_as_percent_of_the_mean_size": 2.4, "mean_absolute_difference_in_changes_between_members_as_percent_of_their_mean_size": 2.9}, "LC-ωPBE-D3(BJ) against ωB97M-V": {"on_each_member's_sign": {"agree": 4, "disagree": 0}, "on_each_pair's_order": {"agree": 5, "disagree": 0, "too_close_to_tell": 1}, "mean_difference": 0.875, "mean_absolute_difference_as_percent_of_the_mean_size": 1.0, "mean_absolute_difference_in_changes_between_members_as_percent_of_their_mean_size": 0.9}, "CCSD(T) against ωB97M-V": {"on_each_member's_sign": {"agree": 4, "disagree": 0}, "on_each_pair's_order": {"agree": 5, "disagree": 0, "too_close_to_tell": 1}, "mean_difference": 0.475, "mean_absolute_difference_as_percent_of_the_mean_size": 3.3, "mean_absolute_difference_in_changes_between_members_as_percent_of_their_mean_size": 3.7}, "ωB97M-V in C-PCM against ωB97M-V": {"on_each_member's_sign": {"agree": 4, "disagree": 0}, "on_each_pair's_order": {"agree": 5, "disagree": 0, "too_close_to_tell": 1}, "mean_difference": -1.55, "mean_absolute_difference_as_percent_of_the_mean_size": 2.0, "mean_absolute_difference_in_changes_between_members_as_percent_of_their_mean_size": 2.6}}}]}